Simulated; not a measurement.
{"material": "amorphous Ti₂Y₂O₇ on Ge₇Sn", "family": "amorphous insulators on silicon, germanium and other cubic channels", "design": {"channel": "Ge7Sn", "host": "Y", "guest": "Ti", "share": 0.5, "nitrogen": 0}, "what": "one periodic stack of amorphous Ti₂Y₂O₇ and Ge₇Sn(001), with two interfaces", "formula": "Sn12Ti24Y24Ge76O100", "method": "A stack is periodic, with two abrupt interfaces on Ge₇Sn(001), and has no native oxide, interlayer, hydrogen or fixed charge. The insulator has just enough extra anions to take the electrons of the faces' cut bonds. The channel is an unstrained, ordered cell of eight atoms, and not a random alloy. The insulator was melted and quenched between the faces by the learned potential PET-MAD, with every mass set to 25 u, under restraints that keep the channel whole, its back bonds free of anions, the anions apart and the film unpolarised. Then r²SCAN relaxed it for up to about eight steps at one k-point, with the channel's inner planes held, and lined up the two sides by the potentials at their atoms. The insulator's edges are medians over 6 cells of the glass alone, which PET-MAD quenched and r²SCAN relaxed. They are from PBE0 with 1/ε∞ of exact exchange, in one snapshot of PET-MAD's zero-point and 300 K vibrations. The channel's edges are HSE06's at r²SCAN's lattice, with the valence edge raised as spin–orbit coupling raises r²SCAN's. The code is our DFT code, but for the channel's lattice and spin–orbit shift and the glass's ε∞, which are VASP's.", "check_against_measurements": {"summary": "This method failed its check, against internal photoemission from one group on 12 channels and photoemission from seven groups on silicon. Between channels, a change in the insulator's conduction edge over the channel's valence edge was 0.68 eV off (root mean square), where 0.5 was allowed and predicting no change gives 0.70. A change of insulator was 0.69 eV off for electrons, against 0.64, and 0.87 for holes, against 0.92. Without silica, both were about twice as far off as predicting no change. Against internal photoemission, the conduction edges of insulators other than silica lay 0.5 eV too low on silicon, on average, and 0.5 eV too high on germanium. Barriers for holes were 0.7 eV too high on average, and Al₂O₃'s and HfO₂'s on silicon 0.9 to 2.3 eV too high. Nine of the alloy channels weren't compared, SiGe among them. The channel's gap, which the barrier for electrons subtracts, is unchecked, as are the density, the permittivity and the bonds.", "properties": {}}, "caveats": ["The potential feels no long-range field, and it sets where the ions near the interface end up, and so the interface's dipole. Melting eight pairs again in r²SCAN moved their mean barriers by up to 0.7 eV, and the standard errors leave that out.", "A stack has a gap if r²SCAN gives it over 0.3 eV at its one k-point. The others are averaged in, and the mean is unsound if they are the majority.", "By our own rule, a cell is partly crystallised if its cations' strongest Bragg peak is over half a perfect crystal's. Glassy ones have 0.15 to 0.4 of it, and some lie between.", "The hybrid's gaps of these glasses can miss those of real films by about 2 eV either way. Silica's is 9.9 eV against a measured 8.9 (Afanas'ev and Stesmans, 2000)."], "caution": "Some of these results are doubtful; see the notes after them.", "this_stack": {"electron_barrier_ev": 3.104, "hole_barrier_ev": 2.098, "r2scan_gap_at_one_k_point_ev": 0.134}, "mean_of_all_stacks": {"electron_barrier_ev": 2.305, "hole_barrier_ev": 2.897, "percent_with_a_gap": 90.0}, "partly_crystallised": false, "strongest_bragg_peak_of_the_cations": 0.235, "mean_atom_of_the_channel_faces": {"bonds_to_insulator_anions": 1.938, "bonds_to_insulator_cations": 0.062, "bonds_along_the_face": 0.25, "share_with_under_four_bonds": 0.0}, "largest_force_left_ev_angstrom": 0.108, "quench_ps": 13.8, "structure_from_learned_potential": {"lattice_angstrom": [[11.592, 0.0, 0.0], [0.0, 11.592, 0.0], [0.0, 0.0, 31.833]], "sites_fractional": [["Ge", 0.0388, 0.0456, 0.4593], ["Ge", 0.2379, 0.2552, 0.4671], ["Ge", 0.9823, 0.4518, 0.4629], ["Ge", 0.2913, 0.8153, 0.4538], ["Ge", 0.4627, 0.9505, 0.4535], ["Ge", 0.7482, 0.3131, 0.4959], ["Ge", 0.532, 0.5139, 0.4482], ["Ge", 0.7338, 0.7471, 0.4584], ["Ge", 0.1277, 0.3712, 0.413], ["Sn", 0.3825, 0.1369, 0.4163], ["Ge", 0.1337, 0.8989, 0.4103], ["Sn", 0.3657, 0.6312, 0.4127], ["Ge", 0.6526, 0.3611, 0.4133], ["Sn", 0.8634, 0.1582, 0.4207], ["Ge", 0.6246, 0.8773, 0.4097], ["Sn", 0.8881, 0.6234, 0.417], ["Ge", 0.0037, 0.2531, 0.3652], ["Ge", 0.2565, 0.0109, 0.3636], ["Ge", 0.0106, 0.7591, 0.3676], ["Ge", 0.2429, 0.496, 0.3657], ["Ge", 0.5125, 0.26, 0.3662], ["Ge", 0.751, 0.0061, 0.3674], ["Ge", 0.5028, 0.7521, 0.3639], ["Ge", 0.7553, 0.5002, 0.3659], ["Ge", 0.125, 0.125, 0.3201], ["Ge", 0.375, 0.375, 0.3201], ["Ge", 0.125, 0.625, 0.3201], ["Ge", 0.375, 0.875, 0.3201], ["Ge", 0.625, 0.125, 0.3201], ["Ge", 0.875, 0.375, 0.3201], ["Ge", 0.625, 0.625, 0.3201], ["Ge", 0.875, 0.875, 0.3201], ["Ge", 0.0041, 0.9959, 0.2761], ["Ge", 0.2459, 0.2541, 0.2761], ["Ge", 0.0041, 0.4959, 0.2761], ["Ge", 0.2459, 0.7541, 0.2761], ["Ge", 0.5041, 0.9959, 0.2761], ["Ge", 0.7459, 0.2541, 0.2761], ["Ge", 0.5041, 0.4959, 0.2761], ["Ge", 0.7459, 0.7541, 0.2761], ["Ge", 0.125, 0.375, 0.2291], ["Sn", 0.375, 0.125, 0.2291], ["Ge", 0.125, 0.875, 0.2291], ["Sn", 0.375, 0.625, 0.2291], ["Ge", 0.625, 0.375, 0.2291], ["Sn", 0.875, 0.125, 0.2291], ["Ge", 0.625, 0.875, 0.2291], ["Sn", 0.875, 0.625, 0.2291], ["Ge", 0.0041, 0.2541, 0.1821], ["Ge", 0.2459, 0.9959, 0.1821], ["Ge", 0.0041, 0.7541, 0.1821], ["Ge", 0.2459, 0.4959, 0.1821], ["Ge", 0.5041, 0.2541, 0.1821], ["Ge", 0.7459, 0.9959, 0.1821], ["Ge", 0.5041, 0.7541, 0.1821], ["Ge", 0.7459, 0.4959, 0.1821], ["Ge", 0.125, 0.125, 0.1381], ["Ge", 0.375, 0.375, 0.1381], ["Ge", 0.125, 0.625, 0.1381], ["Ge", 0.375, 0.875, 0.1381], ["Ge", 0.625, 0.125, 0.1381], ["Ge", 0.875, 0.375, 0.1381], ["Ge", 0.625, 0.625, 0.1381], ["Ge", 0.875, 0.875, 0.1381], ["Ge", 0.0112, 0.9981, 0.0906], ["Ge", 0.2384, 0.2605, 0.0934], ["Ge", 0.9943, 0.5115, 0.093], ["Ge", 0.2513, 0.7495, 0.0925], ["Ge", 0.4973, 0.0047, 0.0965], ["Ge", 0.7575, 0.2449, 0.0947], ["Ge", 0.5055, 0.4963, 0.095], ["Ge", 0.7485, 0.7517, 0.0938], ["Ge", 0.1253, 0.3977, 0.0498], ["Sn", 0.3552, 0.1165, 0.0473], ["Ge", 0.1407, 0.8758, 0.0433], ["Sn", 0.3917, 0.6295, 0.0443], ["Ge", 0.6327, 0.3719, 0.055], ["Sn", 0.8883, 0.1305, 0.04], ["Ge", 0.625, 0.8832, 0.0545], ["Sn", 0.8767, 0.6438, 0.0389], ["Ge", 0.9941, 0.3072, 0.9996], ["Ge", 0.317, 0.9361, 0.9971], ["Ge", 0.9869, 0.8084, 0.9935], ["Ge", 0.235, 0.5256, 0.0], ["Ge", 0.5211, 0.233, 0.0131], ["Ge", 0.7383, 0.992, 0.0024], ["Ge", 0.4972, 0.7961, 0.0027], ["Ge", 0.7518, 0.4772, 0.0047], ["Y", 0.8857, 0.0569, 0.5533], ["O", 0.8185, 0.2912, 0.791], ["O", 0.5945, 0.7828, 0.9619], ["Y", 0.4276, 0.2797, 0.8552], ["Y", 0.7343, 0.0468, 0.7061], ["Ti", 0.6777, 0.5314, 0.6305], ["O", 0.4978, 0.4089, 0.9054], ["Y", 0.0917, 0.4853, 0.7021], ["Ti", 0.0788, 0.1603, 0.8578], ["O", 0.74, 0.4559, 0.5158], ["O", 0.5132, 0.6257, 0.8115], ["Ti", 0.3845, 0.2049, 0.7588], ["O", 0.6141, 0.8868, 0.7054], ["O", 0.1072, 0.1324, 0.6777], ["Y", 0.9044, 0.9776, 0.8127], ["O", 0.8818, 0.7648, 0.705], ["Y", 0.071, 0.8109, 0.5386], ["O", 0.2796, 0.9804, 0.655], ["Ti", 0.1391, 0.6806, 0.9189], ["O", 0.2991, 0.9802, 0.9446], ["Y", 0.3829, 0.3034, 0.6484], ["O", 0.1371, 0.1467, 0.4837], ["Ti", 0.6501, 0.5588, 0.8075], ["Y", 0.0851, 0.9626, 0.6338], ["O", 0.6072, 0.2354, 0.5083], ["Ti", 0.8213, 0.3871, 0.6841], ["Ti", 0.2373, 0.0586, 0.7023], ["O", 0.6181, 0.1131, 0.0008], ["O", 0.5687, 0.6456, 0.6461], ["O", 0.2402, 0.081, 0.764], ["O", 0.2889, 0.6683, 0.9043], ["Y", 0.8779, 0.6499, 0.7576], ["O", 0.9843, 0.324, 0.6767], ["O", 0.906, 0.0324, 0.7453], ["O", 0.3362, 0.7136, 0.6272], ["Ti", 0.2907, 0.6662, 0.7523], ["O", 0.7569, 0.0437, 0.4925], ["O", 0.1661, 0.5372, 0.6393], ["Ti", 0.5567, 0.0787, 0.6091], ["Y", 0.7823, 0.2894, 0.8584], ["O", 0.6704, 0.4659, 0.8572], ["O", 0.307, 0.4598, 0.9584], ["O", 0.1127, 0.9241, 0.7059], ["O", 0.0827, 0.7522, 0.8642], ["O", 0.5799, 0.4803, 0.5891], ["O", 0.7816, 0.6202, 0.5997], ["Ti", 0.4392, 0.5827, 0.6145], ["O", 0.8834, 0.9223, 0.9848], ["O", 0.5009, 0.9734, 0.5092], ["Y", 0.8679, 0.0367, 0.9107], ["O", 0.2816, 0.3237, 0.5147], ["O", 0.8946, 0.955, 0.6676], ["O", 0.048, 0.7543, 0.6428], ["O", 0.7922, 0.3988, 0.627], ["Y", 0.421, 0.7474, 0.8506], ["O", 0.153, 0.6399, 0.9801], ["Y", 0.8653, 0.7814, 0.6356], ["Ti", 0.612, 0.8147, 0.7567], ["O", 0.025, 0.0166, 0.8721], ["Ti", 0.3719, 0.5101, 0.9081], ["O", 0.0183, 0.4658, 0.5163], ["Y", 0.6041, 0.0222, 0.8229], ["Y", 0.6335, 0.6141, 0.5351], ["O", 0.7789, 0.0737, 0.8521], ["O", 0.7519, 0.7583, 0.5126], ["O", 0.0993, 0.3695, 0.7547], ["O", 0.6827, 0.478, 0.6863], ["O", 0.6357, 0.4427, 0.7701], ["O", 0.717, 0.208, 0.9201], ["Ti", 0.6304, 0.0744, 0.5171], ["O", 0.497, 0.6232, 0.9013], ["O", 0.3812, 0.9651, 0.7255], ["O", 0.9875, 0.8237, 0.7795], ["O", 0.2523, 0.8145, 0.5076], ["O", 0.0126, 0.1205, 0.6001], ["O", 0.0368, 0.7945, 0.9424], ["Y", 0.8739, 0.4261, 0.5663], ["O", 0.4247, 0.7179, 0.7229], ["O", 0.3344, 0.3091, 0.7962], ["O", 0.6607, 0.4909, 0.9624], ["O", 0.3299, 0.5166, 0.7476], ["O", 0.6089, 0.1045, 0.6586], ["O", 0.3334, 0.924, 0.8532], ["Ti", 0.3371, 0.0329, 0.8911], ["O", 0.8841, 0.4414, 0.8842], ["O", 0.9387, 0.8872, 0.5828], ["O", 0.2142, 0.2903, 0.6223], ["O", 0.8299, 0.2509, 0.5381], ["Ti", 0.022, 0.3843, 0.8997], ["O", 0.6163, 0.6405, 0.4636], ["O", 0.4343, 0.1002, 0.8013], ["O", 0.7243, 0.891, 0.785], ["O", 0.1288, 0.6368, 0.5661], ["Y", 0.4608, 0.3495, 0.5435], ["O", 0.4905, 0.0984, 0.8914], ["O", 0.6957, 0.9869, 0.9466], ["O", 0.0198, 0.6016, 0.808], ["O", 0.4916, 0.8712, 0.7925], ["Ti", 0.6636, 0.269, 0.771], ["O", 0.5017, 0.4844, 0.5012], ["Ti", 0.1698, 0.682, 0.6191], ["Y", 0.1728, 0.4393, 0.5692], ["Ti", 0.6195, 0.5258, 0.9072], ["Ti", 0.6849, 0.8111, 0.9101], ["O", 0.7835, 0.2542, 0.7115], ["Ti", 0.1104, 0.7311, 0.8087], ["Y", 0.2038, 0.4483, 0.8047], ["O", 0.064, 0.5492, 0.9061], ["O", 0.2495, 0.1521, 0.8736], ["Y", 0.4348, 0.8577, 0.6735], ["O", 0.4288, 0.4796, 0.6625], ["O", 0.3245, 0.1996, 0.7015], ["Y", 0.3721, 0.8359, 0.5652], ["O", 0.1885, 0.8578, 0.5862], ["O", 0.0707, 0.3269, 0.9533], ["O", 0.9036, 0.5024, 0.7142], ["O", 0.4726, 0.2102, 0.5951], ["O", 0.4771, 0.6828, 0.5641], ["Ti", 0.0665, 0.2421, 0.6331], ["O", 0.5148, 0.2748, 0.7396], ["O", 0.2432, 0.8313, 0.7814], ["Y", 0.9017, 0.6379, 0.8706], ["O", 0.022, 0.3595, 0.5946], ["O", 0.607, 0.2498, 0.8263], ["O", 0.0016, 0.97, 0.5057], ["O", 0.9539, 0.22, 0.8921], ["O", 0.6653, 0.1099, 0.7641], ["O", 0.879, 0.328, 0.4602], ["O", 0.6662, 0.665, 0.7507], ["O", 0.7892, 0.6352, 0.8179], ["O", 0.5796, 0.8551, 0.8733], ["O", 0.1417, 0.65, 0.7354], ["O", 0.312, 0.4379, 0.8647], ["O", 0.8638, 0.3823, 0.9891], ["O", 0.2554, 0.6408, 0.8122], ["O", 0.729, 0.656, 0.9058], ["Y", 0.5197, 0.5401, 0.7205], ["Ti", 0.9682, 0.8983, 0.7198], ["Y", 0.9688, 0.2342, 0.7481], ["O", 0.4929, 0.2404, 0.9591], ["Ti", 0.5978, 0.1323, 0.9369], ["O", 0.6833, 0.0574, 0.5715], ["O", 0.4819, 0.9392, 0.6086], ["O", 0.8252, 0.8568, 0.8888], ["Ti", 0.3385, 0.958, 0.7805], ["O", 0.3584, 0.4611, 0.5851], ["O", 0.0209, 0.1446, 0.8068], ["O", 0.1044, 0.3387, 0.8549]]}, "structure_after_r2scan": {"lattice_angstrom": [[11.592, 0.0, 0.0], [0.0, 11.592, 0.0], [0.0, 0.0, 31.833]], "sites_fractional": [["Ge", 0.0375, 0.0216, 0.4592], ["Ge", 0.2332, 0.237, 0.4658], ["Ge", 0.9729, 0.4255, 0.46], ["Ge", 0.2889, 0.8021, 0.4553], ["Ge", 0.4581, 0.9409, 0.4531], ["Ge", 0.7496, 0.2949, 0.4983], ["Ge", 0.5313, 0.4969, 0.4488], ["Ge", 0.7272, 0.7318, 0.4593], ["Ge", 0.1264, 0.3584, 0.4104], ["Sn", 0.3828, 0.1286, 0.4148], ["Ge", 0.1342, 0.884, 0.4093], ["Sn", 0.368, 0.6208, 0.4138], ["Ge", 0.646, 0.3534, 0.4097], ["Sn", 0.8718, 0.1362, 0.419], ["Ge", 0.6219, 0.8688, 0.4099], ["Sn", 0.884, 0.6111, 0.4164], ["Ge", 0.0005, 0.2463, 0.364], ["Ge", 0.2524, 0.0052, 0.3637], ["Ge", 0.0061, 0.7521, 0.3672], ["Ge", 0.2407, 0.493, 0.3656], ["Ge", 0.5064, 0.2562, 0.3642], ["Ge", 0.7444, 0.9996, 0.3674], ["Ge", 0.5005, 0.7466, 0.3643], ["Ge", 0.7486, 0.4945, 0.3651], ["Ge", 0.125, 0.125, 0.3201], ["Ge", 0.375, 0.375, 0.3201], ["Ge", 0.125, 0.625, 0.3201], ["Ge", 0.375, 0.875, 0.3201], ["Ge", 0.625, 0.125, 0.3201], ["Ge", 0.875, 0.375, 0.3201], ["Ge", 0.625, 0.625, 0.3201], ["Ge", 0.875, 0.875, 0.3201], ["Ge", 0.0041, 0.9959, 0.2761], ["Ge", 0.2459, 0.2541, 0.2761], ["Ge", 0.0041, 0.4959, 0.2761], ["Ge", 0.2459, 0.7541, 0.2761], ["Ge", 0.5041, 0.9959, 0.2761], ["Ge", 0.7459, 0.2541, 0.2761], ["Ge", 0.5041, 0.4959, 0.2761], ["Ge", 0.7459, 0.7541, 0.2761], ["Ge", 0.125, 0.375, 0.2291], ["Sn", 0.375, 0.125, 0.2291], ["Ge", 0.125, 0.875, 0.2291], ["Sn", 0.375, 0.625, 0.2291], ["Ge", 0.625, 0.375, 0.2291], ["Sn", 0.875, 0.125, 0.2291], ["Ge", 0.625, 0.875, 0.2291], ["Sn", 0.875, 0.625, 0.2291], ["Ge", 0.0041, 0.2541, 0.1821], ["Ge", 0.2459, 0.9959, 0.1821], ["Ge", 0.0041, 0.7541, 0.1821], ["Ge", 0.2459, 0.4959, 0.1821], ["Ge", 0.5041, 0.2541, 0.1821], ["Ge", 0.7459, 0.9959, 0.1821], ["Ge", 0.5041, 0.7541, 0.1821], ["Ge", 0.7459, 0.4959, 0.1821], ["Ge", 0.125, 0.125, 0.1381], ["Ge", 0.375, 0.375, 0.1381], ["Ge", 0.125, 0.625, 0.1381], ["Ge", 0.375, 0.875, 0.1381], ["Ge", 0.625, 0.125, 0.1381], ["Ge", 0.875, 0.375, 0.1381], ["Ge", 0.625, 0.625, 0.1381], ["Ge", 0.875, 0.875, 0.1381], ["Ge", 0.0102, 0.9968, 0.0907], ["Ge", 0.2383, 0.2571, 0.094], ["Ge", 0.9945, 0.5091, 0.0924], ["Ge", 0.2482, 0.7481, 0.0927], ["Ge", 0.4972, 0.0035, 0.0964], ["Ge", 0.7541, 0.2462, 0.0944], ["Ge", 0.5048, 0.496, 0.0945], ["Ge", 0.7479, 0.7494, 0.0936], ["Ge", 0.1196, 0.3866, 0.0498], ["Sn", 0.3509, 0.1112, 0.047], ["Ge", 0.1323, 0.8691, 0.0427], ["Sn", 0.3835, 0.6232, 0.0435], ["Ge", 0.6278, 0.3694, 0.0523], ["Sn", 0.8786, 0.1232, 0.0405], ["Ge", 0.6184, 0.8757, 0.0545], ["Sn", 0.8675, 0.6338, 0.0368], ["Ge", 0.9856, 0.2942, 0.0004], ["Ge", 0.3092, 0.9264, 0.9991], ["Ge", 0.9747, 0.8006, 0.9925], ["Ge", 0.2302, 0.5099, 0.0007], ["Ge", 0.5141, 0.2268, 0.013], ["Ge", 0.7279, 0.9861, 0.0029], ["Ge", 0.4919, 0.7873, 0.0027], ["Ge", 0.7466, 0.4653, 0.9992], ["Y", 0.8833, 0.0311, 0.5545], ["O", 0.7786, 0.2682, 0.7849], ["O", 0.5822, 0.7573, 0.9606], ["Y", 0.3989, 0.253, 0.8557], ["Y", 0.7071, 0.0146, 0.7076], ["Ti", 0.6689, 0.49, 0.6294], ["O", 0.4799, 0.3845, 0.9016], ["Y", 0.0996, 0.4308, 0.7003], ["Ti", 0.0513, 0.129, 0.8589], ["O", 0.7495, 0.4398, 0.5139], ["O", 0.5276, 0.6404, 0.8095], ["Ti", 0.3493, 0.1736, 0.76], ["O", 0.5878, 0.8534, 0.7118], ["O", 0.0882, 0.0911, 0.675], ["Y", 0.8756, 0.9354, 0.8171], ["O", 0.8652, 0.7278, 0.7045], ["Y", 0.0573, 0.7824, 0.5391], ["O", 0.2589, 0.938, 0.6576], ["Ti", 0.1167, 0.6512, 0.9199], ["O", 0.2806, 0.9617, 0.9463], ["Y", 0.3971, 0.2451, 0.66], ["O", 0.1361, 0.1253, 0.4805], ["Ti", 0.6382, 0.5345, 0.8001], ["Y", 0.0684, 0.9263, 0.635], ["O", 0.61, 0.2246, 0.5049], ["Ti", 0.8201, 0.3429, 0.6793], ["Ti", 0.2095, 0.0167, 0.7055], ["O", 0.615, 0.111, 0.0007], ["O", 0.5615, 0.6038, 0.6473], ["O", 0.2102, 0.0501, 0.7668], ["O", 0.2641, 0.6391, 0.9013], ["Y", 0.8961, 0.6011, 0.7526], ["O", 0.9847, 0.2887, 0.6714], ["O", 0.8734, 0.9918, 0.7481], ["O", 0.3233, 0.6767, 0.625], ["Ti", 0.2588, 0.6184, 0.7467], ["O", 0.756, 0.0295, 0.4907], ["O", 0.152, 0.5033, 0.6359], ["Ti", 0.543, 0.0477, 0.6083], ["Y", 0.7605, 0.2589, 0.8545], ["O", 0.6507, 0.4414, 0.8513], ["O", 0.301, 0.4403, 0.9594], ["O", 0.0861, 0.891, 0.7083], ["O", 0.0577, 0.7202, 0.8639], ["O", 0.5743, 0.4453, 0.5859], ["O", 0.7697, 0.5869, 0.5978], ["Ti", 0.429, 0.5508, 0.6127], ["O", 0.8712, 0.9131, 0.9809], ["O", 0.5026, 0.9711, 0.5063], ["Y", 0.8423, 0.0177, 0.9117], ["O", 0.2773, 0.3024, 0.5127], ["O", 0.8715, 0.9196, 0.6679], ["O", 0.031, 0.7207, 0.6416], ["O", 0.7886, 0.3651, 0.6228], ["Y", 0.4003, 0.725, 0.8494], ["O", 0.1386, 0.614, 0.979], ["Y", 0.8489, 0.7473, 0.636], ["Ti", 0.5901, 0.7734, 0.7635], ["O", 0.9998, 0.9863, 0.8736], ["Ti", 0.3535, 0.4862, 0.907], ["O", 0.0146, 0.4337, 0.5119], ["Y", 0.5779, 0.9978, 0.8237], ["Y", 0.634, 0.5902, 0.5368], ["O", 0.7541, 0.0533, 0.8497], ["O", 0.7479, 0.7406, 0.5129], ["O", 0.0709, 0.3298, 0.757], ["O", 0.6712, 0.4264, 0.6831], ["O", 0.5843, 0.4142, 0.7676], ["O", 0.691, 0.1888, 0.9162], ["Ti", 0.6325, 0.0634, 0.5171], ["O", 0.4763, 0.5975, 0.8967], ["O", 0.3519, 0.9362, 0.7287], ["O", 0.9678, 0.784, 0.7809], ["O", 0.2453, 0.7919, 0.508], ["O", 0.0193, 0.0825, 0.5964], ["O", 0.0235, 0.7736, 0.942], ["Y", 0.8802, 0.4079, 0.5667], ["O", 0.3922, 0.6773, 0.7196], ["O", 0.3093, 0.2855, 0.7957], ["O", 0.6567, 0.4704, 0.9558], ["O", 0.2829, 0.471, 0.7342], ["O", 0.5706, 0.0796, 0.6607], ["O", 0.3117, 0.8988, 0.8548], ["Ti", 0.3149, 0.0095, 0.8926], ["O", 0.8627, 0.4077, 0.881], ["O", 0.9249, 0.8572, 0.582], ["O", 0.2197, 0.2609, 0.626], ["O", 0.8317, 0.2291, 0.5379], ["Ti", 0.9986, 0.3527, 0.9016], ["O", 0.6132, 0.6245, 0.4633], ["O", 0.4044, 0.0756, 0.8032], ["O", 0.6977, 0.8551, 0.791], ["O", 0.1047, 0.605, 0.5646], ["Y", 0.456, 0.3278, 0.5454], ["O", 0.4656, 0.0779, 0.8921], ["O", 0.6744, 0.9733, 0.9483], ["O", 0.0173, 0.5605, 0.809], ["O", 0.4628, 0.8497, 0.793], ["Ti", 0.6234, 0.2441, 0.7709], ["O", 0.5056, 0.46, 0.5009], ["Ti", 0.1522, 0.6495, 0.6178], ["Y", 0.1689, 0.4113, 0.5689], ["Ti", 0.6014, 0.499, 0.9014], ["Ti", 0.6642, 0.785, 0.9073], ["O", 0.7845, 0.2041, 0.7031], ["Ti", 0.0945, 0.7042, 0.8097], ["Y", 0.1678, 0.4165, 0.8075], ["O", 0.0383, 0.5191, 0.9071], ["O", 0.2243, 0.124, 0.8734], ["Y", 0.4167, 0.8311, 0.6781], ["O", 0.4213, 0.4322, 0.6557], ["O", 0.2839, 0.1649, 0.7045], ["Y", 0.3583, 0.8002, 0.5692], ["O", 0.174, 0.8202, 0.5871], ["O", 0.0601, 0.2937, 0.953], ["O", 0.8985, 0.4571, 0.7086], ["O", 0.4619, 0.1766, 0.5927], ["O", 0.479, 0.6587, 0.5656], ["Ti", 0.0726, 0.2061, 0.6309], ["O", 0.4773, 0.2381, 0.732], ["O", 0.2144, 0.8046, 0.7865], ["Y", 0.8848, 0.5942, 0.8659], ["O", 0.023, 0.3173, 0.5893], ["O", 0.5765, 0.2238, 0.8253], ["O", 0.9983, 0.9459, 0.5049], ["O", 0.9289, 0.1901, 0.8935], ["O", 0.6321, 0.0849, 0.7628], ["O", 0.861, 0.3011, 0.4556], ["O", 0.6474, 0.6278, 0.745], ["O", 0.7886, 0.5818, 0.808], ["O", 0.5542, 0.8366, 0.8735], ["O", 0.1062, 0.6117, 0.7311], ["O", 0.286, 0.4109, 0.8654], ["O", 0.8644, 0.3775, 0.9833], ["O", 0.2439, 0.6024, 0.8055], ["O", 0.7085, 0.6339, 0.8963], ["Y", 0.5081, 0.5113, 0.7125], ["Ti", 0.9399, 0.8648, 0.721], ["Y", 0.942, 0.1967, 0.749], ["O", 0.4765, 0.2253, 0.9594], ["Ti", 0.5766, 0.1145, 0.9371], ["O", 0.6764, 0.0371, 0.572], ["O", 0.4679, 0.9092, 0.6092], ["O", 0.7987, 0.8433, 0.8859], ["Ti", 0.312, 0.93, 0.7852], ["O", 0.3493, 0.4551, 0.5759], ["O", 0.9829, 0.1158, 0.8092], ["O", 0.0796, 0.3072, 0.8567]]}, "definitions": "The barrier for holes is the channel's valence edge less the insulator's, and that for electrons is the insulator's conduction edge less the channel's. By our own rule, the glass's valence edge passes over one filled level for every 20 anions, which in oxides usually puts it 0.2 to 0.7 eV under the highest, and with nitrogen can put it further. Its conduction edge passes over up to as many empty levels that are spread over fewer than ten atoms.", "notes_on_the_results": {"caveats": ["The channel has next to no gap in this calculation, and any that the real one has would lower the barrier for electrons."]}, "run_times": ["r²SCAN and HSE06 on the channel's crystal in our DFT code (8 atoms): 55 s on 16 vCPUs (Intel Xeon).", "melt, quench and vibrations of the glass with PET-MAD, 6 runs (99 atoms): 2,020 to 2,360 s each on 4 vCPUs (AMD EPYC).", "r²SCAN relaxation of the glass in our DFT code, 6 runs (99 atoms): 101 to 805 s each on 16 vCPUs (AMD EPYC, Intel Xeon).", "levels of the glass in our DFT code, once with HSE06 and twice with dielectric-dependent PBE0, 6 runs (99 atoms): 215 to 1,195 s each on 16 vCPUs (AMD EPYC, Intel Xeon).", "melt and quench of the insulator on the channel with PET-MAD, 10 runs (236 atoms): 1,114 to 2,217 s each on 16 vCPUs (AMD EPYC).", "r²SCAN relaxation of the stack in our DFT code, 10 runs (236 atoms): 266 to 1,112 s each on 16 vCPUs (AMD EPYC, Intel Xeon)."]}